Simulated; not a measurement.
{"formula": "K3AuH4", "space_group": "Pmmn", "property": "relaxed structure and formation energy", "method": {"name": "r²SCAN", "program": "dft", "known_error": "On compounds other than oxides and halides in our tests, it missed measured formation enthalpies by 0.06 eV per atom and volumes by 1.6% on average. Its competing phases and elements may have used any of our builds. Put on one zero, their energies agreed within 0.13 meV per atom in nine of ten, but about one magnetic run in fifty ended in another state."}, "notes": ["A learned potential took the relaxation's first steps, and DFT finished it. No distortion of lower symmetry was looked for, except any that an order of spins or orbitals brings, so the crystal may be unstable against one.", "The values with spin–orbit coupling rest on a further run, with no atom moved. All the others leave it out.", "The hull is built from a list of measured and predicted phases of these elements, in the same method. Most of those were relaxed by a learned potential and then loosely by DFT, which in a few left the potential's cell as it was.", "In our tests the cohesive energies of 22 transition metals missed by 0.4 eV per atom on average, and a compound carries its elements' errors in proportion.", "The formation energy leaves out zero-point energy, which matters with so much hydrogen.", "A label such as K1 counts that element's sites, in the structure's order.", "The formation energy is relative to bcc K, fcc Au and H₂ molecules.", "Our list of phases has no other structure of this formula, so none was compared.", "The gap in r²SCAN is typically 20 to 30% too narrow, by our tests."], "values": {"formation_energy_eV_per_atom": -0.27, "energy_above_hull_meV_per_atom": 29, "cohesive_energy_eV_per_atom": 2.18, "band_gap_eV": 2.56, "gap_is_direct": false, "least_direct_gap_eV": 2.62, "density_g_per_cm3": 3.58, "volume_Å3_per_atom": 18.47, "magnetic_order": "none", "formation_energy_with_spin_orbit_eV_per_atom": -0.277, "band_gap_with_spin_orbit_eV": 2.5, "least_direct_gap_with_spin_orbit_eV": 2.58, "dimensions_of_bonding": 3, "is_polar": false, "nearest_neighbours_Å": {"Au–H": 1.69, "K–H": 2.69}, "neighbours": {"K1": "4 H (2 at 2.69 and 2 at 2.80 Å) [KH₄, with angles of 67, 88 and 176°]", "K2": "8 H at 2.80 to 3.20 Å", "Au": "4 H (2 at 1.69 and 2 at 1.87 Å) [AuH₄, with angles of 93, 103 and 143°]", "H1": "1 Au at 1.69 Å and 5 K at 2.69 to 3.20 Å", "H2": "1 Au at 1.87 Å and 5 K (3 at 2.80 and 2 at 2.87 Å)"}, "shortest_distances_of_other_pairs_Å": {"K–Au": 3.38, "K–K": 3.43}, "lowest_mixture_of_other_formulas": [{"formula": "KH", "space_group": "Fm-3m", "share_of_atoms": 0.5, "formation_energy_eV_per_atom": -0.292, "structure_is_from": "the Materials Project"}, {"formula": "KAuH2", "space_group": "P4/mbm", "share_of_atoms": 0.5, "formation_energy_eV_per_atom": -0.306, "structure_is_from": "our own calculations"}], "energy_above_that_mixture_meV_per_atom": 29}, "structure": {"origin_choice": 2, "cell": {"a": 5.808, "b": 8.596, "c": 5.92}, "sites": [["K", "2a", 0.25, 0.25, 0.1406], ["K", "4e", 0.25, -0.0003, 0.689], ["Au", "2b", 0.25, 0.75, 0.2471], ["H", "4e", 0.25, 0.5629, 0.1567], ["H", "4f", 0.5162, 0.25, 0.5354]], "relaxed_in": "r²SCAN", "before_relaxation": {"source": "a calculated one from the Alexandria database", "space_group": "Pmmn", "origin_choice": 2, "cell": {"a": 5.792, "b": 8.61, "c": 5.981}, "sites": [["K", "2a", 0.25, 0.25, 0.1453], ["K", "4e", 0.25, 0.0011, 0.6902], ["Au", "2b", 0.25, 0.75, 0.2526], ["H", "4e", 0.25, 0.5639, 0.1448], ["H", "4f", 0.5152, 0.25, 0.5332]]}}, "notes_on_the_results": {"notes": ["No moments survive from a start with parallel spins.", "The band gap is indirect, from a point near k = (0.17, 0.04, 0.03) to a point near k = (0.37, 0, 0.5). The least direct gap lies at a point near k = (0, 0, 0.18). Here k is in the reciprocal axes of the conventional cell."]}, "run_times": {"relaxation_and_ground_state": ["The learned potential PET-MAD, first guess at the structure, which DFT may not use (16 atoms): 17 s on 4 vCPUs (AMD EPYC).", "r²SCAN single point, 3 runs (16 atoms): from 9 s (24 k-points) to 23 s (36 k-points, spin-polarised) on 4 vCPUs (Intel Xeon), summing to 54 s.", "r²SCAN relaxation (16 atoms, 36 k-points, 7 steps): 29 s on 4 vCPUs (Intel Xeon).", "r²SCAN single point with band energies (16 atoms, 36 k-points, bands at 72 k-points): 4 s on 16 vCPUs (AMD EPYC).", "r²SCAN single point with band energies, 2 runs (16 atoms, 36 k-points): 14 s (bands at 10 k-points) and 21 s (bands at 35 k-points) on 4 vCPUs (Intel Xeon).", "r²SCAN+SOC single point with band energies (16 atoms, 24 k-points, bands at 17 k-points): 6 s on 16 vCPUs (AMD EPYC).", "Together these used 12 vCPU-minutes."]}}